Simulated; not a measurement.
{"formula": "Ca6Ag2N", "space_group": "P2_1/c", "property": "relaxed structure and formation energy", "method": {"name": "r²SCAN", "program": "dft", "known_error": "On alloys and other crystals with few anions or none in our tests, it missed measured formation enthalpies by 0.05 eV per atom and volumes by 1.5% on average. Its competing phases and elements may have used any of our builds. Put on one zero, their energies agreed within 0.13 meV per atom in nine of ten, but about one magnetic run in fifty ended in another state."}, "notes": ["A learned potential took the relaxation's first steps, and DFT finished it. No distortion of lower symmetry was looked for, except any that an order of spins or orbitals brings, so the crystal may be unstable against one.", "The hull is built from a list of measured and predicted phases of these elements, in the same method. Most of those were relaxed by a learned potential and then loosely by DFT, which in a few left the potential's cell as it was.", "In our tests the cohesive energies of 22 transition metals missed by 0.4 eV per atom on average, and a compound carries its elements' errors in proportion.", "The states at the Fermi level are averaged over about 0.1 eV.", "A label such as Ca1 counts that element's sites, in the structure's order.", "The formation energy is relative to fcc Ca, fcc Ag and N₂ molecules.", "Our list of phases has no other structure of this formula, so none was compared."], "structure": {"cell": {"a": 6.927, "b": 7.406, "c": 12.001, "beta": 124.29}, "sites": [["Ca", "4e", 0.1386, 0.0223, 0.2343], ["Ca", "4e", 0.2157, 0.7166, 0.048], ["Ca", "4e", 0.336, 0.1735, 0.0461], ["Ag", "4e", 0.2791, 0.0792, 0.7502], ["N", "2a", 0, 0, 0]], "relaxed_in": "r²SCAN", "before_relaxation": {"source": "a calculated one from the Alexandria database", "space_group": "P2_1/c", "cell": {"a": 6.96, "b": 7.504, "c": 11.97, "beta": 124.46}, "sites": [["Ca", "4e", 0.1426, 0.0207, 0.2367], ["Ca", "4e", 0.2145, 0.7171, 0.0469], ["Ca", "4e", 0.3365, 0.1728, 0.0453], ["Ag", "4e", 0.2793, 0.0818, 0.7496], ["N", "2a", 0, 0, 0]]}}, "values": {"formation_energy_eV_per_atom": -0.45, "energy_above_hull_meV_per_atom": 3, "cohesive_energy_eV_per_atom": 3.01, "band_gap_eV": 0.0, "states_at_fermi_level_per_eV_per_atom": 0.47, "unenhanced_sommerfeld_coefficient_mJ_per_K2_per_mol_of_atoms": 1.11, "density_g_per_cm3": 3.07, "volume_Å3_per_atom": 28.25, "magnetic_order": "none", "dimensions_of_bonding": 3, "is_polar": false, "nearest_neighbours_Å": {"Ca–N": 2.41, "Ca–Ag": 3.04}, "neighbours": {"Ca1": "1 N at 2.41 Å and 2 Ag at 3.08 and 3.09 Å", "Ca2": "1 N at 2.45 Å, 3 Ag (1 at 3.11, 1 at 3.29 and 1 at 3.43 Å) and 4 Ca at 3.42 to 3.49 Å", "Ca3": "1 N at 2.43 Å, 3 Ag (1 at 3.04, 1 at 3.26 and 1 at 3.42 Å) and 4 Ca (2 at 3.42, 1 at 3.43 and 1 at 3.49 Å)", "Ag": "8 Ca at 3.04 to 3.43 Å", "N": "6 Ca (2 at 2.41, 2 at 2.43 and 2 at 2.45 Å) [NCa₆ octahedron]"}, "lowest_mixture_of_other_formulas": [{"formula": "Ca5Ag3", "space_group": "I4/mcm", "share_of_atoms": 0.444, "formation_energy_eV_per_atom": -0.257, "structure_is_from": "the Materials Project"}, {"formula": "Ca2N", "space_group": "R-3m", "share_of_atoms": 0.333, "formation_energy_eV_per_atom": -0.897, "structure_is_from": "the Materials Project"}, {"formula": "Ca3Ag", "space_group": "Pnma", "share_of_atoms": 0.222, "formation_energy_eV_per_atom": -0.178, "structure_is_by_analogy": true}], "energy_above_that_mixture_meV_per_atom": 3}, "notes_on_the_results": {"notes": ["The relaxed crystal is itself among the listed phases, one from Alexandria.", "No moments survive from a start with parallel spins."]}, "run_times": {"relaxation_and_ground_state": ["The learned potential PET-MAD, first guess at the structure, which DFT may not use (18 atoms): 12 s on 4 vCPUs (AMD EPYC).", "r²SCAN single point (18 atoms, 24 k-points, spin-polarised): 1.7 min on 4 vCPUs (AMD EPYC).", "r²SCAN single point, 3 runs (18 atoms): from 8 s (72 k-points, light settings) to 22 s (72 k-points, spin-polarised, light settings) on 16 vCPUs (AMD EPYC), summing to 51 s.", "r²SCAN relaxation (18 atoms, 72 k-points, 4 steps): 18 s on 16 vCPUs (AMD EPYC).", "r²SCAN single point with band energies (18 atoms, 96 k-points, bands at 160 k-points): 27 s on 16 vCPUs (AMD EPYC).", "Together these used 33 vCPU-minutes."]}}